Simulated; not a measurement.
{"formula": "Rb2LiVCl6", "space_group": "C2/m", "property": "band gap", "method": {"name": "HSE06, without phonons or spin–orbit coupling", "program": "dft", "known_error": "In our tests on 44 magnetic insulators of 3d metals, HSE06 missed the measured gap, mostly an edge of absorption, by 0.7 eV on average, and was usually too wide."}, "notes": ["Whether the gap is direct is judged in the zone of the magnetic cell, which is twice as large as the crystal's primitive cell and folds its bands.", "Excitations within a partly filled d shell can absorb light far below this gap.", "The remaining notes are on the crystal's structure and ground state.", "r²SCAN+U+rVV10 can choose the wrong magnetic order, or give one to a crystal that really has none.", "With a U, an order of the d orbitals can distort a crystal far more than it really does."], "structure": {"cell": {"a": 12.007, "b": 6.915, "c": 5.943, "beta": 91.02}, "sites": [["Rb", "4i", 0.3322, 0, 0.2538], ["Li", "2a", 0, 0, 0], ["V", "2c", 0, 0, 0.5], ["Cl", "4i", 0.1615, 0, 0.7438], ["Cl", "8j", 0.0801, 0.2425, 0.2678]], "relaxed_in": "r²SCAN+U+rVV10 (U = 1 eV on V)", "starting_structure": "a calculated one from the Materials Project"}, "values": {"band_gap_eV": 3.1, "gap_type": "indirect", "least_direct_gap_eV": 3.13, "sizes_of_the_largest_moments_within_atomic_spheres_μB": {"V": 1.74}}, "ground_state": {"method": "r²SCAN+U+rVV10", "program": "dft", "energy_above_hull_meV_per_atom": 0, "band_gap_eV": 1.65, "magnetic_order": "antiferromagnetic"}, "notes_on_the_results": {"notes": ["The remaining notes are on the crystal's structure and ground state.", "The crystal's relaxation began in space group P-3m1 with 10 atoms in the primitive cell, and didn't keep that symmetry."]}, "run_times": {"this_property": ["HSE06 single point with band energies (20 atoms, 18 k-points, bands at 7 k-points, spin-polarised): 1.8 min on 16 vCPUs (Intel Xeon)."]}}